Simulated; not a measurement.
{"formula": "Pd2AgB", "space_group": "R3m", "property": "orbital make-up of the electronic states", "method": {"name": "r²SCAN, with Löwdin's projections of the states", "program": "our DFT code", "known_error": "In our tests on 61 crystals, our DFT code and VASP agreed within 0.05 eV on a centre and 1 point on a share nine times in ten, but another choice of orbitals often changes a share by 10 to 60% of itself, and typically moves a centre by 0.1 eV, or by 0.3 for an early metal's d and 0.7 for a metal's p."}, "notes": ["Our DFT code projects the states on free atoms' orbitals, made orthogonal by Löwdin's method, and our own script averages over energy, so counts and shares are approximate.", "A shell's centre is the mean energy of the middle 80% of its filled states, over all its element's atoms, and its marks are the means around their 10% and 90% points. Its count includes its share of the bonds, so a formally empty shell has one too.", "Energies are from the Fermi level, and states are counted down to −12 eV, or −17 for B 2p. A shell may have gaps between its marks, so its centre is a mean and needn't be a level. Weight in a distant band can pull a mark far out, and the centre too.", "Densities of states are of both spins, and are converged to about 5%, except beside narrow peaks and in dips. Those at the Fermi level are averaged over about 0.1 eV, so beside a steep edge they take in its tail.", "The rest of the states lies in shells that aren't named, such as most elements' outer s, or in no orbital, as between the atoms. Most metals' empty p shells aren't projected on, so their neighbours' counts and shares take in part of that weight."], "values": {"filled_shells": {"Pd 4d": {"electrons_per_atom": 9.2, "centre_eV": -3.79, "lower_mark_eV": -6.3, "upper_mark_eV": -2.0}, "Ag 4d": {"electrons_per_atom": 9.9, "centre_eV": -4.28, "lower_mark_eV": -5.3, "upper_mark_eV": -2.8}, "B 2p": {"electrons_per_atom": 2.3, "centre_eV": -5.06, "lower_mark_eV": -6.8, "upper_mark_eV": -0.9}}, "states_at_the_fermi_level_per_eV_per_atom": 0.22, "mean_states_per_eV_per_atom_in_ranges_from_the_fermi_level": {"−1.5 to 0 eV": 0.31, "−0.3 to 0 eV": 0.25, "0 to 0.3 eV": 0.2, "0 to 1.5 eV": 0.22}, "shares_at_the_fermi_level_percent": {"Pd 4d": 30, "B 2p": 29, "Ag 4d": 4, "the rest": 36}, "states_at_the_fermi_level_per_eV_per_atom_of_its_element": {"Pd 4d": 0.13, "Ag 4d": 0.039, "B 2p": 0.25}}, "structure": {"cell": {"a": 3.102, "c": 20.273}, "sites": [["Pd", "3a", 0, 0, 0], ["Pd", "3a", 0, 0, 0.2214], ["Ag", "3a", 0, 0, 0.4443], ["B", "3a", 0, 0, 0.6109]], "relaxed_in": "r²SCAN", "starting_structure": "a calculated one from the Alexandria database"}, "ground_state": {"method": "r²SCAN", "program": "our DFT code", "energy_above_hull_meV_per_atom": 64, "magnetic_order": "none"}, "notes_on_the_results": {"notes": ["Within 1.5 eV of the Fermi level the density of states, per eV and atom and averaged over about 0.1 eV, is highest (0.35) at the lower end of that range. Within 1.5 eV of the Fermi level it is lowest (0.12) at +0.75 eV."]}, "run_times": {"this_property": ["Our DFT code, r²SCAN single point with density of states (4 atoms, 13×13×13 k-mesh, 25×25×25 k-mesh for the density of states): 25 s on 16 vCPUs (AMD EPYC)."]}}